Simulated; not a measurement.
{"property": "capture of carriers at a defect's level", "host": "wurtzite ZnO", "formula": "ZnO", "space_group": "P6_3mc", "defect": "Mn on a site of Zn", "symbol": "Mn_Zn", "level": "(+1/0)", "series": ["Capture at the levels of Mn_Zn in wurtzite ZnO", "Capture at the (+1/0) level of Mn_Zn in wurtzite ZnO, alone and with a neighbouring defect", "Capture at the (+1/0) level of defects on a site of Zn in wurtzite ZnO", "Capture at the (+1/0) level of Mn on a cation's site, in several hosts"], "method": "Every value is calculated by DFT, and not measured, in our plane-wave PAW DFT code. Each is under its method's name: the screened hybrid HSE06; DD-r²SCAN, which is r²SCAN with a share of 1/ε∞ = 0.229 of unscreened exact exchange; the middle-range hybrid HISS; or plain r²SCAN, whose gap is too narrow. The cell has 140 sites, on r²SCAN's lattice, with one mean-value k-point and smooth cutoffs centred on 510 eV (HSE06 and HISS) and 540 eV (DD-r²SCAN and r²SCAN). Each charge's start came from a search of many sites, shapes and spins in r²SCAN and HSE06. HSE06 relaxed those starts. To find two states that a downhill path joins, one charge's structure is then given the other charge and relaxed. Each method relaxed both states at those spins, and followed each along the line through the minima, with closed shells kept unpolarised. Lower electronic states were searched for at both minima's structures, and not at the other points. The points take a looser SCF tolerance than the default, which moved a test's energy by under 0.2 meV. Where the carrier leaves its orbital on the defect, the difference of the two curves is extended as a straight line. Levels have Kumagai and Oba's correction (Phys. Rev. B 89, 195205), and count from that method's own band edges. The ions beyond the cell are added, as a second vibration that a point charge displaces, to the relaxation energies, Huang–Rhys factors, light, barriers and cross-sections. Cross-sections follow Alkauskas, Yan and Van de Walle (Phys. Rev. B 90, 075202), on each method's anharmonic curves. All take HSE06's electron–phonon coupling with the bands within 26 meV of the edge, uncorrected for the cell's charge, and a point charge's Sommerfeld factor at HSE06's harmonic mean mass. That analysis is by our own code. There is no spin–orbit coupling, dispersion term, vibrational entropy or narrowing of the gap by vibrations.", "lab_check": {"result": "This kind missed most of the marks that were set before it was compared with measurements. Only its levels passed. The figures are HSE06's, mostly for Si, Ge and GaN, and no gate oxide or silicon nitride was checked.", "levels": "Passed in HSE06 and DD-r²SCAN, and missed in the other two. 55 of 57 were found, and missed by 0.13 eV on average (10% of the gap), and by up to 0.67. DD-r²SCAN's missed by 0.13, HISS's by 0.18 and r²SCAN's by 0.28. Differences within a host missed by 0.14 eV, which is 90% of their mean size, though those over 0.2 eV had the right sign in 93% of pairs. The only three in oxides (Ga₂O₃ and ZnO) were all about 0.4 eV too shallow (34 to 71% of their depth). HSE06's gaps of GaN and AlN are 8% too narrow, and the other hybrids' 5 to 16% too wide. Oxides' gaps may be further off.", "relaxation_energies": "Missed. 20 were too large by 0.17 eV on average (53% of the measured mean), as an offset and not a factor, and the other hybrids' were larger still. In GaN about 0.07 eV of that comes from how the measured ones are defined. Changes within a host were good to 28%, and those over 0.1 eV had the right sign in 96% of pairs. Ten phonon energies were 37% too low, largely as they leave out the ions beyond the cell.", "light": "Missed. All 16 energies were too low, by 0.45 eV on average (17%; DD-r²SCAN's missed by 12% and HISS's by 11%) and by up to 1.3 in ZnO, though changes over 0.2 eV within a host all had the right sign. Ten widths in GaN were within 11% on average, but their order was unreliable.", "cross_sections": "Missed badly. 30 of 44 got a value. The 16 that release under three times their relaxation energy were off by a median factor of 10, and by up to 10⁵. The other 14 were off by a median factor of about 6,000, and by up to 10¹⁰ or more, nearly all too low, as were all 7 at attractive centres.", "barriers": "Missed. The cross-sections' own had a value for only 11, which missed by 0.02 eV on average, or as much as their size. Of the 16 classical barriers on the curves, 8 were under 0.1 eV, and the rest were 0.12 to 2.3 eV. So a high barrier or a small cross-section here doesn't show that the real capture is slow."}, "known_error": "A random sample, of 69 levels of 25 defects, was repeated in HSE06 in a cell about twice as large, at one k-point. In gaps over 2 eV the levels moved by 0.3% of the gap on average, the relaxation energies by 1.5% of their mean and the barriers by 5% of theirs. In narrower gaps those were 1.3%, 7% and 27%, the last mostly in a few cases. Cross-sections typically moved under twofold, but at worst by over 10⁵ (in Ge). By the later, fuller set of those repeats, about one in nine distances between the minima, and one in seven Huang–Rhys factors, moved by 10% or more. Searching 26 crossings in all coordinates changed their barriers by about 20% of their mean, and lowered 5 by over 0.1 eV. In a small cell, VASP's HSE06 repeated 172 sums of the two relaxation energies to 0.3% of their mean in the wider gaps, and to 0.5% in the narrower. In one more it ended in another electronic state, and was 55% higher. A barrier that rests on an extended curve is rough. Searching 47 defects again, with three times the random moves, found a state that was over 0.1 eV lower at 5 of their 154 stable charges (3%), all in oxides.", "definitions": "Q is the mass-weighted distance along the straight line from the higher charge's minimum (x = 0) to the lower's (x = 1). A charge's relaxation energy is its energy at the other's structure above its own minimum. Its phonon energy is from the cell's curvature along Q about that minimum, and its Huang–Rhys factor counts the phonons in its relaxation. A barrier on the curves is the least classical energy at which the two states meet, with the carrier at its band's edge. Tunnelling or a crossing off the line can make a real activation energy far lower, and a repulsive centre's field adds to it. Marcus's is (released − λ)²/4λ, for the mean relaxation energy λ, where the two are within twofold. A capture is inverted if it releases more than the final charge's relaxation energy. Light's energies are vertical ones, between the level and that band's edge. They're given where they lie in the gap and both charges keep the carrier on the defect, and don't show that it glows. A width is at half height, for a Gaussian. It takes one vibration along the line for all those in the cell, and so is narrower than they would give wherever soft and stiff ones both take part. A cross-section is for direct capture by many phonons alone, into one final structure, and is the coefficient over √(3kT/m), with the density-of-states mass. It leaves out capture through excited or hydrogen-like states, other vibrations, Auger capture and light, so a real one can be far larger. The carrier is taken to be in its band, though many oxides trap holes by themselves. A host's atom between the sites, with an empty site beside it, has sometimes just swung aside by about 1 Å, with its bonds whole. A small v is a vacancy.", "notes_with_values_in_HSE06_unless_they_name_another_method": ["Some of these results are doubtful; see the notes after them."], "band_gap_eV": {"HSE06": 2.54, "DD-r²SCAN": 3.35, "HISS": 3.46, "r²SCAN": 1.26}, "level_above_valence_band_eV": {"HSE06": 1.11, "DD-r²SCAN": 1.36, "HISS": 1.31, "r²SCAN": 0.57}, "distance_between_the_minima_u½Å": {"HSE06": 2.16, "DD-r²SCAN": 1.7, "HISS": 1.71, "r²SCAN": 2.28}, "longest_move_of_an_atom_Å": {"HSE06": 0.22, "DD-r²SCAN": 0.24, "HISS": 0.24, "r²SCAN": 0.18}, "part_of_each_relaxation_energy_from_ions_beyond_the_cell_eV": 0.21, "states": [{"charge": 1, "net_spin_μB": 4, "structure_in_HSE06": "One Mn lies on a 4-fold site of Zn, with 4 O at 1.86 to 1.96 Å.", "relaxation_is_a_rough_one_from_an_extended_curve_in": "r²SCAN", "relaxation_energy_eV": {"HSE06": 1.06, "DD-r²SCAN": 1.09, "HISS": 1.25, "r²SCAN": 0.73}, "phonon_energy_meV": {"HSE06": 44, "DD-r²SCAN": 60, "HISS": 63, "r²SCAN": 34}, "Huang_Rhys_factor": {"HSE06": 22.0, "DD-r²SCAN": 18.0, "HISS": 20.0, "r²SCAN": 18.0}}, {"charge": 0, "net_spin_μB": 5, "structure_in_HSE06": "One Mn lies on a 4-fold site of Zn, with 4 O at 2.03 to 2.04 Å.", "relaxation_energy_eV": {"HSE06": 1.24, "DD-r²SCAN": 1.28, "HISS": 1.39, "r²SCAN": 0.9}, "phonon_energy_meV": {"HSE06": 41, "DD-r²SCAN": 52, "HISS": 54, "r²SCAN": 34}, "Huang_Rhys_factor": {"HSE06": 28.0, "DD-r²SCAN": 24.0, "HISS": 25.0, "r²SCAN": 23.0}}], "electron_capture": {"reaction": "Mn_Zn(+1) + e⁻ → Mn_Zn(0)", "centre": "attractive", "energy_released_eV": {"HSE06": 1.43, "DD-r²SCAN": 1.99, "HISS": 2.15, "r²SCAN": 0.68}, "barrier_rests_on_an_extended_curve_in": "HSE06", "barrier_on_the_curves_eV": {"HSE06": 0.01, "r²SCAN": 0.01}, "Marcus's_barrier_eV": {"HSE06": 0.02, "DD-r²SCAN": 0.14, "HISS": 0.13, "r²SCAN": 0.01}, "emitted_light_eV": {"HSE06": 0.2, "DD-r²SCAN": 0.71, "HISS": 0.76}, "absorbed_light_that_frees_the_carrier_eV": {"HSE06": 2.49, "DD-r²SCAN": 3.08, "HISS": 3.4}, "no_cross_section": "No usable electron–phonon coupling was obtained."}, "hole_capture": {"reaction": "Mn_Zn(0) + h⁺ → Mn_Zn(+1)", "centre": "neutral", "energy_released_eV": {"HSE06": 1.11, "DD-r²SCAN": 1.36, "HISS": 1.31, "r²SCAN": 0.57}, "barrier_rests_on_an_extended_curve_in": "HSE06, DD-r²SCAN, HISS and r²SCAN", "barrier_on_the_curves_eV": {"HSE06": 0.0, "DD-r²SCAN": 0.01, "HISS": 0.0, "r²SCAN": 0.01}, "Marcus's_barrier_eV": {"HSE06": 0.0, "DD-r²SCAN": 0.01, "HISS": 0.0, "r²SCAN": 0.02}, "emitted_light_eV": {"HSE06": 0.05, "DD-r²SCAN": 0.27, "HISS": 0.06}, "absorbed_light_that_frees_the_carrier_eV": {"HSE06": 2.35, "DD-r²SCAN": 2.64, "HISS": 2.7}, "direct_multiphonon_cross_section_at_300_K_cm²": {"HSE06": 1.1e-14, "DD-r²SCAN": 5.4e-15, "HISS": 6.6e-15, "r²SCAN": 1e-14}, "its_range_among_the_hybrids_in_decades": 0.3, "in_HSE06": {"coupling_eV_per_u½Å": 0.029, "coupling_taken_at": "Mn_Zn(+1)", "Sommerfeld_factor_at_300_K": 1.0, "coefficient_at_300_K_cm³_per_s": 9.7e-08, "cross_section_cm²": {"150 K": 1.8e-14, "450 K": 7.7e-15}, "its_activation_energy_near_300_K_eV": -0.02}}, "agreement_between_methods": {"the_level_lies": {"in the gap's lower half": "HSE06, DD-r²SCAN, HISS and r²SCAN"}, "the_lower_barrier_on_the_curves_is": {"neither, within 0.05 eV or both too high": "HSE06 and r²SCAN", "the hole's": "DD-r²SCAN and HISS"}, "the_electron's_capture_is": {"inverted": "HSE06, DD-r²SCAN and HISS", "not inverted": "r²SCAN"}, "the_hole's_capture_is": {"inverted": "HSE06, DD-r²SCAN and HISS", "not inverted": "r²SCAN"}, "range_of_λ_among_the_hybrids_as_percent_of_its_mean": 14}, "atoms_in_HSE06": {"orbital_that_takes_the_carrier": "By Löwdin's projections at x = 0.5 and one k-point, which can make like atoms differ, it has 56% on Mn1 (mostly d), 14% on O1 (mostly p), 10% on O2 (mostly p) and 8% on O3 (mostly p), and 1% on the half of the atoms that is furthest from the defect.", "bonds_and_near_distances_that_change_most_Å_from_+1_to_0": ["O1–Mn1 1.862 → 2.044", "O2–Mn1 1.879 → 2.034", "O3–Mn1 1.890 → 2.033", "Zn3–O1 2.084 → 1.966", "Zn1–O2 2.070 → 1.973", "O3–Zn2 2.062 → 1.973"], "columns": "atom | place at x = 0, in Å from the defect's middle | move to x = 1, in Å | moments at x = 0 and 1, in μB | Bader charges likewise", "nearest_atoms": ["Mn1 | 0.00 0.00 0.00 | 0.00 -0.06 0.01 | 3.62 4.53 | 1.79 1.46", "O1 | 0.00 0.04 1.86 | 0.00 -0.09 0.20 | 0.04 0.08 | -1.25 -1.34", "O2 | 1.62 0.80 -0.53 | 0.05 0.11 -0.10 | 0.07 0.08 | -1.28 -1.34", "O3 | -1.62 0.80 -0.54 | -0.05 0.11 -0.09 | 0.07 0.08 | -1.29 -1.34", "O4 | 0.00 -1.85 -0.64 | 0.00 -0.14 0.02 | 0.10 0.08 | -1.31 -1.34", "Zn1 | 1.64 0.87 -2.60 | -0.01 0.02 0.00 | 0.00 0.01 | 1.31 1.30", "Zn2 | -1.64 0.87 -2.60 | 0.01 0.02 0.00 | 0.00 0.01 | 1.31 1.30", "Zn3 | 0.00 -1.91 2.60 | 0.00 -0.02 0.04 | 0.00 0.01 | 1.31 1.30"]}, "curves_in_HSE06": {"columns": "x | Q in u½Å | the cell's energy in eV above its own minimum, of Mn_Zn(+1) | of Mn_Zn(0). Brackets mark a point that the curve leaves out, as one charge's electrons are changing their state there or before it, and a dash one that wasn't obtained.", "points": ["-1.39 | -3.02 | 2.619 | –", "-1.05 | -2.28 | 1.419 | –", "-0.71 | -1.54 | 0.620 | –", "-0.37 | -0.80 | 0.159 | (1.899)", "0.00 | 0.00 | 0.000 | 1.029", "0.25 | 0.54 | 0.065 | 0.569", "0.50 | 1.08 | 0.247 | 0.248", "0.75 | 1.62 | 0.524 | 0.061", "1.00 | 2.16 | (0.847) | 0.000", "1.38 | 2.98 | (1.302) | 0.131", "1.81 | 3.93 | (1.845) | 0.585", "2.28 | 4.93 | – | 1.383", "2.78 | 6.02 | – | 2.581"]}, "host_crystal": {"primitive_cell_Å": ["3.2354 0.0000 0.0000", "-1.6177 2.8020 0.0000", "0.0000 0.0000 5.2115"], "supercell_matrix": [[2, 4, -1], [1, -3, -1], [-4, -3, -1]], "nearest_image_Å": 12.4, "means_over_directions_in_r²SCAN": {"optical_permittivity": 4.36, "static_permittivity": 9.08, "mean_longitudinal_optical_phonon_meV": 70}, "masses_of_one_band_and_valley_in_HSE06": {"electron": {"density_of_states": 0.25, "harmonic_mean": 0.25}, "hole": {"density_of_states": 1.7, "harmonic_mean": 0.7}}}, "notes_on_the_results": {"notes_with_values_in_HSE06_unless_they_name_another_method": ["In HSE06 and DD-r²SCAN the carrier changes its orbital on the defect between the minima. The curves keep to one orbital, so barriers beyond that change are less sure."]}, "run_times": ["HSE06 relaxation and search for lower electronic states in our DFT code, 3 runs (140 atoms): 25 to 54 s each on one H100.", "HSE06 in our DFT code: both charges' relaxations, the points of both curves, and the searches for lower electronic states (140 atoms): 267 s on one H100.", "HSE06 relaxation of the perfect supercell, and band edges in the primitive cell, in our DFT code (140 atoms): 13 s on one H200.", "HSE06 electron–phonon couplings with the band edges in our DFT code (140 atoms): 139 s on one H100.", "DD-r²SCAN in our DFT code: both charges' relaxations, the points of both curves, and the searches for lower electronic states (140 atoms): 364 s on one H100.", "DD-r²SCAN relaxation of the perfect supercell, and band edges in the primitive cell, in our DFT code (140 atoms): 17 s on one H200.", "HISS in our DFT code: both charges' relaxations, the points of both curves, and the searches for lower electronic states (140 atoms): 326 s on one H100.", "HISS relaxation of the perfect supercell, and band edges in the primitive cell, in our DFT code (140 atoms): 26 s on one H200.", "r²SCAN in our DFT code: both charges' relaxations, the points of both curves, and the searches for lower electronic states (140 atoms): 926 s on 32 vCPUs (Intel Xeon).", "r²SCAN relaxation of the perfect supercell, and band edges in the primitive cell, in our DFT code (140 atoms): 12 s on 32 vCPUs (AMD EPYC)."]}